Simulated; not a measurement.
{"formula": "CuMg30NiO32", "space_group": "P4/mmm", "property": "band gap", "method": {"name": "HSE06, without phonons or spin–orbit coupling", "program": "dft", "known_error": "In our tests on 44 magnetic insulators of 3d metals, HSE06 missed the measured gap, mostly an edge of absorption, by 0.7 eV on average, and was usually too wide."}, "notes": ["Whether the gap is direct is left open, since the calculated cell is nearly 32 copies of a smaller one, whose bands it folds together.", "Excitations within a partly filled d shell can absorb light far below this gap.", "The remaining notes are on the crystal's structure and ground state.", "r²SCAN binds monovalent Cu in oxides too weakly against divalent Cu and the metal, by about 0.1 eV for each Cu atom in our test against measurement. So it makes Cu₂O unstable against CuO and Cu, though the real one is stable.", "r²SCAN+U can choose the wrong magnetic order, or give one to a crystal that really has none."], "caution": "The crystal's structure or ground state is in some doubt; see the notes after the results.", "structure": {"cell": {"a": 8.388, "c": 8.452}, "sites": [["Cu", "1a", 0, 0, 0], ["Mg", "1c", 0.5, 0.5, 0], ["Mg", "1d", 0.5, 0.5, 0.5], ["Mg", "2e", 0, 0.5, 0.5], ["Mg", "2f", 0, 0.5, 0], ["Mg", "4j", 0.2493, 0.2493, 0], ["Mg", "4k", 0.2493, 0.2493, 0.5], ["Mg", "8s", 0.2475, 0, 0.2517], ["Mg", "8t", 0.2496, 0.5, 0.2502], ["Ni", "1b", 0, 0, 0.5], ["O", "2g", 0, 0, 0.2607], ["O", "2h", 0.5, 0.5, 0.2494], ["O", "4i", 0, 0.5, 0.2484], ["O", "4l", 0.2467, 0, 0], ["O", "4m", 0.2537, 0, 0.5], ["O", "4n", 0.2491, 0.5, 0], ["O", "4o", 0.2502, 0.5, 0.5], ["O", "8r", 0.2497, 0.2497, 0.2497]], "relaxed_in": "r²SCAN+U (U = 2.4 eV on Ni)", "starting_structure": "a calculated one from the Materials Project"}, "values": {"band_gap_eV": 2.88, "gap_type": null, "least_direct_gap_eV": null, "sizes_of_the_largest_moments_within_atomic_spheres_μB": {"Ni": 1.68, "Cu": 0.77}}, "ground_state": {"method": "r²SCAN+U", "program": "dft", "energy_above_hull_meV_per_atom": 9, "band_gap_eV": 0.73, "magnetic_order": "ferromagnetic", "kind_of_order_is_decided_in_this_method": false}, "notes_on_the_results": {"notes": ["The remaining notes are on the crystal's structure and ground state.", "The magnetic order is undecided, since the lowest states are too close to rank with confidence."]}, "run_times": {"this_property": ["HSE06 single point with band energies (64 atoms, 8 k-points, bands at 3 k-points, spin-polarised): 50 s on 32 vCPUs (Intel Xeon)."]}}